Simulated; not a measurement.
{"series": "XPS shifts: oxygen vacancies in amorphous In–Ga–Zn oxide (In:Ga:Zn = 1:2:1)", "what_changes": "the site", "about": "These values are gathered from the members' own records, and the series may have further members that aren't given here. A pair of members is compared in the methods that have both. The methods disagree on it if two put it in opposite orders, each by more than any stated margin, and it's otherwise too close to tell if one is within that margin. Signs are counted likewise. A percentage is null where the mean size is within the margin. Agreement between methods doesn't show that they're right.", "quantities": [{"quantity": "the change from the perfect film in the mean initial-state shift of the O within 4 Å of the defect at charge 0, in eV", "methods_and_checks": ["Plane-wave PAW DFT in VASP 6.6.1, with the potentials In_d, Ga_d_GW, Zn, O and H, at 450 eV, in a periodic amorphous cell of about 72 metal atoms, made self-consistent at the one k-point (¼, ¼, ¼). Each run begins with a rough one in PBEsol, which in a charged cell gives a BRMIX warning, as it starts from neutral atoms. Every run is a single point at a structure that r²SCAN relaxed in our DFT code, in a cell that a learned potential had quenched. A defect's structure is a minimum from a search about one site. It needn't be the lowest there, nor its charge the stable one. The cell has one defect for about 100 O, and a uniform background cancels any charge. Its O are matched to the perfect film's by the least movement, which also names any vacant site, and a distance from the defect is from the nearest of that site and its H. r²SCAN and LAK are meta-GGAs, and HSE06 is a screened hybrid. A shift is a core electron's binding energy, as XPS sees it, less its element's mean in the perfect cell. An initial-state shift has no hole, and is that of the depth of r²SCAN's 1s level, for the metals too. A shift with the hole comes from the cost in total energy of taking an electron from one atom's O 1s, In 3d, Ga 2p or Zn 2p shell and out of the cell, while the valence electrons relax, without spin, and the atoms and the other core electrons are held. That cost less the 1s level's depth is set against its mean over eight O, or two atoms of that metal, drawn at random from the perfect cell, and the difference is added to the initial-state shift. A defect's cell is aligned with the perfect one on the levels of the half of the atoms that lie furthest from the defect. The atoms described are any hydroxyl's O, the nearest metal to any H on metal and, where electrons are trapped, the nearby metal or pair of metals whose spheres gain most s electrons in r²SCAN. Beside an H, those must also match the metals that hold the electrons in our DFT code. If that leaves no O or no metal, the most changed one is added, which is that within 4 Å whose 1s level the defect moves most, up or down. In, Ga and Zn count as bonded to O within 2.65, 2.35 and 2.5 Å, and to H within 2.45, 2.2 and 2.25, and H to O within 1.3. An initial-state shift can have the wrong sign beside a defect: in our first 450 or so defects, r²SCAN's hole added 0.4 to 1.0 eV at a hydroxyl, and took 0.3 to 1.0 eV from a metal with trapped electrons, 0.2 ± 0.1 from a hydride's metal and 0.1 ± 0.2 from an O beside a vacancy. Beside a charged defect that was alone, with no free carriers, the shifts would be roughly 0.2 eV higher for each positive charge and lower for each negative one, which can be 100% of them, and that isn't added. The few drawn atoms leave the zero of the shifts with a hole unsure by about 0.04 eV, or 8% of a shift of 0.5 eV. In five defects' cells, a cutoff of 600 eV or four k-points moved r²SCAN's shifts by at most 0.01 eV, or 2% of their mean size. Between gases, such shifts were within about 5% of those of PySCF with all electrons, though each metal had only two or three gases. No larger cell was tried, and no second code has repeated a film. Against hydroxyls' measured O 1s shifts in eight crystalline hydroxides and oxyhydroxides, r²SCAN's were 14% (0.16 eV) off on average, mostly too small, which passes our bar of 25%. LAK's and HSE06's were 12% off. In amorphous InGaZnO₄, ZnGa₂O₄ and ZnAl₂O₄, seven separations of O 1s from a metal's line, less the same in that metal's own oxide, were 92% (0.23 eV) off in r²SCAN, which misses that bar, though the sources themselves scatter by 0.1 to 0.3 eV. The shifts of metal–metal bonds in GaSe and InSe had the right sign and were 33% too small, but are too few for a test. No shift at a vacancy or a hydride was checked."], "members": [{"member": "cell 1, site 118"}, {"member": "cell 1, site 132", "r²SCAN": 0.04}, {"member": "cell 1, site 136"}, {"member": "cell 1, site 142", "note": "Its form leaves a lasting rearrangement of the film."}, {"member": "cell 2, site 124", "r²SCAN": -0.07}, {"member": "cell 2, site 126", "note": "Its form leaves a lasting rearrangement of the film.", "r²SCAN": -0.05}, {"member": "cell 2, site 80"}, {"member": "cell 2, site 98", "r²SCAN": -0.1}, {"member": "cell 3, site 106", "r²SCAN": 0.0}, {"member": "cell 3, site 118", "r²SCAN": 0.01}, {"member": "cell 3, site 125", "r²SCAN": 0.02}, {"member": "cell 3, site 150", "note": "Its form leaves a lasting rearrangement of the film.", "r²SCAN": -0.01}, {"member": "cell 4, site 139", "r²SCAN": -0.03}, {"member": "cell 4, site 81", "r²SCAN": 0.09}, {"member": "cell 4, site 84", "r²SCAN": -0.02}, {"member": "cell 4, site 90", "r²SCAN": 0.02}, {"member": "cell 5, site 151", "r²SCAN": 0.02}, {"member": "cell 5, site 157", "r²SCAN": 0.0}, {"member": "cell 5, site 161", "r²SCAN": 0.02}, {"member": "cell 5, site 163", "r²SCAN": 0.04}, {"member": "cell 6, site 110", "note": "Its form leaves a lasting rearrangement of the film.", "r²SCAN": 0.02}, {"member": "cell 6, site 119", "r²SCAN": -0.03}, {"member": "cell 6, site 138", "r²SCAN": -0.02}, {"member": "cell 6, site 161", "note": "Its form leaves a lasting rearrangement of the film.", "r²SCAN": 0.04}, {"member": "cell 7, site 159", "r²SCAN": 0.03}, {"member": "cell 7, site 73", "r²SCAN": -0.03}, {"member": "cell 7, site 89"}, {"member": "cell 7, site 97", "r²SCAN": -0.06}, {"member": "cell 8, site 113", "r²SCAN": -0.03}, {"member": "cell 8, site 122", "note": "Its form leaves a lasting rearrangement of the film.", "r²SCAN": -0.06}, {"member": "cell 8, site 164", "note": "Its form leaves a lasting rearrangement of the film.", "r²SCAN": 0.03}, {"member": "cell 8, site 91", "r²SCAN": -0.04}]}, {"quantity": "the change from the perfect film in the number of the cell's O with an initial-state shift of over +0.8 eV at charge 0", "methods_and_checks": ["Plane-wave PAW DFT in VASP 6.6.1, with the potentials In_d, Ga_d_GW, Zn, O and H, at 450 eV, in a periodic amorphous cell of about 72 metal atoms, made self-consistent at the one k-point (¼, ¼, ¼). Each run begins with a rough one in PBEsol, which in a charged cell gives a BRMIX warning, as it starts from neutral atoms. Every run is a single point at a structure that r²SCAN relaxed in our DFT code, in a cell that a learned potential had quenched. A defect's structure is a minimum from a search about one site. It needn't be the lowest there, nor its charge the stable one. The cell has one defect for about 100 O, and a uniform background cancels any charge. Its O are matched to the perfect film's by the least movement, which also names any vacant site, and a distance from the defect is from the nearest of that site and its H. r²SCAN and LAK are meta-GGAs, and HSE06 is a screened hybrid. A shift is a core electron's binding energy, as XPS sees it, less its element's mean in the perfect cell. An initial-state shift has no hole, and is that of the depth of r²SCAN's 1s level, for the metals too. A shift with the hole comes from the cost in total energy of taking an electron from one atom's O 1s, In 3d, Ga 2p or Zn 2p shell and out of the cell, while the valence electrons relax, without spin, and the atoms and the other core electrons are held. That cost less the 1s level's depth is set against its mean over eight O, or two atoms of that metal, drawn at random from the perfect cell, and the difference is added to the initial-state shift. A defect's cell is aligned with the perfect one on the levels of the half of the atoms that lie furthest from the defect. The atoms described are any hydroxyl's O, the nearest metal to any H on metal and, where electrons are trapped, the nearby metal or pair of metals whose spheres gain most s electrons in r²SCAN. Beside an H, those must also match the metals that hold the electrons in our DFT code. If that leaves no O or no metal, the most changed one is added, which is that within 4 Å whose 1s level the defect moves most, up or down. In, Ga and Zn count as bonded to O within 2.65, 2.35 and 2.5 Å, and to H within 2.45, 2.2 and 2.25, and H to O within 1.3. An initial-state shift can have the wrong sign beside a defect: in our first 450 or so defects, r²SCAN's hole added 0.4 to 1.0 eV at a hydroxyl, and took 0.3 to 1.0 eV from a metal with trapped electrons, 0.2 ± 0.1 from a hydride's metal and 0.1 ± 0.2 from an O beside a vacancy. Beside a charged defect that was alone, with no free carriers, the shifts would be roughly 0.2 eV higher for each positive charge and lower for each negative one, which can be 100% of them, and that isn't added. The few drawn atoms leave the zero of the shifts with a hole unsure by about 0.04 eV, or 8% of a shift of 0.5 eV. In five defects' cells, a cutoff of 600 eV or four k-points moved r²SCAN's shifts by at most 0.01 eV, or 2% of their mean size. Between gases, such shifts were within about 5% of those of PySCF with all electrons, though each metal had only two or three gases. No larger cell was tried, and no second code has repeated a film. Against hydroxyls' measured O 1s shifts in eight crystalline hydroxides and oxyhydroxides, r²SCAN's were 14% (0.16 eV) off on average, mostly too small, which passes our bar of 25%. LAK's and HSE06's were 12% off. In amorphous InGaZnO₄, ZnGa₂O₄ and ZnAl₂O₄, seven separations of O 1s from a metal's line, less the same in that metal's own oxide, were 92% (0.23 eV) off in r²SCAN, which misses that bar, though the sources themselves scatter by 0.1 to 0.3 eV. The shifts of metal–metal bonds in GaSe and InSe had the right sign and were 33% too small, but are too few for a test. No shift at a vacancy or a hydride was checked."], "members": [{"member": "cell 1, site 118", "r²SCAN": 1.0}, {"member": "cell 1, site 132", "r²SCAN": 1.0}, {"member": "cell 1, site 136", "r²SCAN": 2.0}, {"member": "cell 1, site 142", "note": "Its form leaves a lasting rearrangement of the film.", "r²SCAN": 0.0}, {"member": "cell 2, site 124", "r²SCAN": -1.0}, {"member": "cell 2, site 126", "note": "Its form leaves a lasting rearrangement of the film.", "r²SCAN": 0.0}, {"member": "cell 2, site 80", "r²SCAN": 0.0}, {"member": "cell 2, site 98", "r²SCAN": -1.0}, {"member": "cell 3, site 106", "r²SCAN": 1.0}, {"member": "cell 3, site 118", "r²SCAN": 0.0}, {"member": "cell 3, site 125", "r²SCAN": 0.0}, {"member": "cell 3, site 150", "note": "Its form leaves a lasting rearrangement of the film.", "r²SCAN": -1.0}, {"member": "cell 4, site 139", "r²SCAN": 1.0}, {"member": "cell 4, site 81", "r²SCAN": 2.0}, {"member": "cell 4, site 84", "r²SCAN": 0.0}, {"member": "cell 4, site 90", "r²SCAN": 0.0}, {"member": "cell 5, site 151", "r²SCAN": 0.0}, {"member": "cell 5, site 157", "r²SCAN": 1.0}, {"member": "cell 5, site 161", "r²SCAN": 0.0}, {"member": "cell 5, site 163", "r²SCAN": 1.0}, {"member": "cell 6, site 110", "note": "Its form leaves a lasting rearrangement of the film.", "r²SCAN": -1.0}, {"member": "cell 6, site 119", "r²SCAN": -1.0}, {"member": "cell 6, site 138", "r²SCAN": -1.0}, {"member": "cell 6, site 161", "note": "Its form leaves a lasting rearrangement of the film.", "r²SCAN": 3.0}, {"member": "cell 7, site 159", "r²SCAN": 0.0}, {"member": "cell 7, site 73", "r²SCAN": -1.0}, {"member": "cell 7, site 89", "r²SCAN": 1.0}, {"member": "cell 7, site 97", "r²SCAN": -1.0}, {"member": "cell 8, site 113", "r²SCAN": -2.0}, {"member": "cell 8, site 122", "note": "Its form leaves a lasting rearrangement of the film.", "r²SCAN": -1.0}, {"member": "cell 8, site 164", "note": "Its form leaves a lasting rearrangement of the film.", "r²SCAN": 0.0}, {"member": "cell 8, site 91", "r²SCAN": 2.0}]}, {"quantity": "the change from the perfect film in the mean initial-state shift of the O within 4 Å of the defect at charge +2, in eV", "methods_and_checks": ["Plane-wave PAW DFT in VASP 6.6.1, with the potentials In_d, Ga_d_GW, Zn, O and H, at 450 eV, in a periodic amorphous cell of about 72 metal atoms, made self-consistent at the one k-point (¼, ¼, ¼). Each run begins with a rough one in PBEsol, which in a charged cell gives a BRMIX warning, as it starts from neutral atoms. Every run is a single point at a structure that r²SCAN relaxed in our DFT code, in a cell that a learned potential had quenched. A defect's structure is a minimum from a search about one site. It needn't be the lowest there, nor its charge the stable one. The cell has one defect for about 100 O, and a uniform background cancels any charge. Its O are matched to the perfect film's by the least movement, which also names any vacant site, and a distance from the defect is from the nearest of that site and its H. r²SCAN and LAK are meta-GGAs, and HSE06 is a screened hybrid. A shift is a core electron's binding energy, as XPS sees it, less its element's mean in the perfect cell. An initial-state shift has no hole, and is that of the depth of r²SCAN's 1s level, for the metals too. A shift with the hole comes from the cost in total energy of taking an electron from one atom's O 1s, In 3d, Ga 2p or Zn 2p shell and out of the cell, while the valence electrons relax, without spin, and the atoms and the other core electrons are held. That cost less the 1s level's depth is set against its mean over eight O, or two atoms of that metal, drawn at random from the perfect cell, and the difference is added to the initial-state shift. A defect's cell is aligned with the perfect one on the levels of the half of the atoms that lie furthest from the defect. The atoms described are any hydroxyl's O, the nearest metal to any H on metal and, where electrons are trapped, the nearby metal or pair of metals whose spheres gain most s electrons in r²SCAN. Beside an H, those must also match the metals that hold the electrons in our DFT code. If that leaves no O or no metal, the most changed one is added, which is that within 4 Å whose 1s level the defect moves most, up or down. In, Ga and Zn count as bonded to O within 2.65, 2.35 and 2.5 Å, and to H within 2.45, 2.2 and 2.25, and H to O within 1.3. An initial-state shift can have the wrong sign beside a defect: in our first 450 or so defects, r²SCAN's hole added 0.4 to 1.0 eV at a hydroxyl, and took 0.3 to 1.0 eV from a metal with trapped electrons, 0.2 ± 0.1 from a hydride's metal and 0.1 ± 0.2 from an O beside a vacancy. Beside a charged defect that was alone, with no free carriers, the shifts would be roughly 0.2 eV higher for each positive charge and lower for each negative one, which can be 100% of them, and that isn't added. The few drawn atoms leave the zero of the shifts with a hole unsure by about 0.04 eV, or 8% of a shift of 0.5 eV. In five defects' cells, a cutoff of 600 eV or four k-points moved r²SCAN's shifts by at most 0.01 eV, or 2% of their mean size. Between gases, such shifts were within about 5% of those of PySCF with all electrons, though each metal had only two or three gases. No larger cell was tried, and no second code has repeated a film. Against hydroxyls' measured O 1s shifts in eight crystalline hydroxides and oxyhydroxides, r²SCAN's were 14% (0.16 eV) off on average, mostly too small, which passes our bar of 25%. LAK's and HSE06's were 12% off. In amorphous InGaZnO₄, ZnGa₂O₄ and ZnAl₂O₄, seven separations of O 1s from a metal's line, less the same in that metal's own oxide, were 92% (0.23 eV) off in r²SCAN, which misses that bar, though the sources themselves scatter by 0.1 to 0.3 eV. The shifts of metal–metal bonds in GaSe and InSe had the right sign and were 33% too small, but are too few for a test. No shift at a vacancy or a hydride was checked."], "members": [{"member": "cell 1, site 118"}, {"member": "cell 1, site 132", "r²SCAN": 0.35}, {"member": "cell 1, site 136", "r²SCAN": 0.03}, {"member": "cell 1, site 142", "note": "Its form leaves a lasting rearrangement of the film.", "r²SCAN": 0.07}, {"member": "cell 2, site 124", "note": "Its form leaves a lasting rearrangement of the film. Its form lies over another that a wider search found at its site.", "r²SCAN": -0.02}, {"member": "cell 2, site 124, from a later search"}, {"member": "cell 2, site 126", "r²SCAN": 0.3}, {"member": "cell 2, site 80", "note": "Its form leaves a lasting rearrangement of the film.", "r²SCAN": -0.02}, {"member": "cell 2, site 98"}, {"member": "cell 3, site 106"}, {"member": "cell 3, site 118", "note": "Its form leaves a lasting rearrangement of the film.", "r²SCAN": 0.07}, {"member": "cell 3, site 125"}, {"member": "cell 3, site 150", "note": "Its form lies over another that a wider search found at its site.", "r²SCAN": 0.32}, {"member": "cell 4, site 139", "note": "Its form leaves a lasting rearrangement of the film."}, {"member": "cell 4, site 81", "note": "Its form leaves a lasting rearrangement of the film."}, {"member": "cell 4, site 84", "note": "Its form leaves a lasting rearrangement of the film.", "r²SCAN": 0.05}, {"member": "cell 4, site 90", "r²SCAN": 0.11}, {"member": "cell 5, site 151", "r²SCAN": 0.36}, {"member": "cell 5, site 157", "r²SCAN": 0.37}, {"member": "cell 5, site 161", "r²SCAN": 0.28}, {"member": "cell 5, site 163", "r²SCAN": 0.16}, {"member": "cell 6, site 110", "note": "Its form leaves a lasting rearrangement of the film. Its form lies over another that a wider search found at its site. Its form relaxes to another structure in HSE06.", "r²SCAN": 0.33}, {"member": "cell 6, site 119", "r²SCAN": 0.38}, {"member": "cell 6, site 138", "r²SCAN": 0.16}, {"member": "cell 6, site 161", "r²SCAN": 0.24}, {"member": "cell 7, site 159", "r²SCAN": 0.22}, {"member": "cell 7, site 73", "note": "Its form leaves a lasting rearrangement of the film."}, {"member": "cell 7, site 89", "r²SCAN": 0.43}, {"member": "cell 7, site 97", "r²SCAN": 0.03}, {"member": "cell 8, site 113", "r²SCAN": -0.02}, {"member": "cell 8, site 122", "note": "Its form leaves a lasting rearrangement of the film. Its form relaxes to another structure in HSE06."}, {"member": "cell 8, site 164", "note": "Its form lies over another that a wider search found at its site.", "r²SCAN": 0.11}, {"member": "cell 8, site 164, from a later search", "note": "Its form leaves a lasting rearrangement of the film."}, {"member": "cell 8, site 91", "note": "Its form leaves a lasting rearrangement of the film."}]}, {"quantity": "the change from the perfect film in the number of the cell's O with an initial-state shift of over +0.8 eV at charge +2", "methods_and_checks": ["Plane-wave PAW DFT in VASP 6.6.1, with the potentials In_d, Ga_d_GW, Zn, O and H, at 450 eV, in a periodic amorphous cell of about 72 metal atoms, made self-consistent at the one k-point (¼, ¼, ¼). Each run begins with a rough one in PBEsol, which in a charged cell gives a BRMIX warning, as it starts from neutral atoms. Every run is a single point at a structure that r²SCAN relaxed in our DFT code, in a cell that a learned potential had quenched. A defect's structure is a minimum from a search about one site. It needn't be the lowest there, nor its charge the stable one. The cell has one defect for about 100 O, and a uniform background cancels any charge. Its O are matched to the perfect film's by the least movement, which also names any vacant site, and a distance from the defect is from the nearest of that site and its H. r²SCAN and LAK are meta-GGAs, and HSE06 is a screened hybrid. A shift is a core electron's binding energy, as XPS sees it, less its element's mean in the perfect cell. An initial-state shift has no hole, and is that of the depth of r²SCAN's 1s level, for the metals too. A shift with the hole comes from the cost in total energy of taking an electron from one atom's O 1s, In 3d, Ga 2p or Zn 2p shell and out of the cell, while the valence electrons relax, without spin, and the atoms and the other core electrons are held. That cost less the 1s level's depth is set against its mean over eight O, or two atoms of that metal, drawn at random from the perfect cell, and the difference is added to the initial-state shift. A defect's cell is aligned with the perfect one on the levels of the half of the atoms that lie furthest from the defect. The atoms described are any hydroxyl's O, the nearest metal to any H on metal and, where electrons are trapped, the nearby metal or pair of metals whose spheres gain most s electrons in r²SCAN. Beside an H, those must also match the metals that hold the electrons in our DFT code. If that leaves no O or no metal, the most changed one is added, which is that within 4 Å whose 1s level the defect moves most, up or down. In, Ga and Zn count as bonded to O within 2.65, 2.35 and 2.5 Å, and to H within 2.45, 2.2 and 2.25, and H to O within 1.3. An initial-state shift can have the wrong sign beside a defect: in our first 450 or so defects, r²SCAN's hole added 0.4 to 1.0 eV at a hydroxyl, and took 0.3 to 1.0 eV from a metal with trapped electrons, 0.2 ± 0.1 from a hydride's metal and 0.1 ± 0.2 from an O beside a vacancy. Beside a charged defect that was alone, with no free carriers, the shifts would be roughly 0.2 eV higher for each positive charge and lower for each negative one, which can be 100% of them, and that isn't added. The few drawn atoms leave the zero of the shifts with a hole unsure by about 0.04 eV, or 8% of a shift of 0.5 eV. In five defects' cells, a cutoff of 600 eV or four k-points moved r²SCAN's shifts by at most 0.01 eV, or 2% of their mean size. Between gases, such shifts were within about 5% of those of PySCF with all electrons, though each metal had only two or three gases. No larger cell was tried, and no second code has repeated a film. Against hydroxyls' measured O 1s shifts in eight crystalline hydroxides and oxyhydroxides, r²SCAN's were 14% (0.16 eV) off on average, mostly too small, which passes our bar of 25%. LAK's and HSE06's were 12% off. In amorphous InGaZnO₄, ZnGa₂O₄ and ZnAl₂O₄, seven separations of O 1s from a metal's line, less the same in that metal's own oxide, were 92% (0.23 eV) off in r²SCAN, which misses that bar, though the sources themselves scatter by 0.1 to 0.3 eV. The shifts of metal–metal bonds in GaSe and InSe had the right sign and were 33% too small, but are too few for a test. No shift at a vacancy or a hydride was checked."], "members": [{"member": "cell 1, site 118", "r²SCAN": 2.0}, {"member": "cell 1, site 132", "r²SCAN": 4.0}, {"member": "cell 1, site 136", "r²SCAN": 1.0}, {"member": "cell 1, site 142", "note": "Its form leaves a lasting rearrangement of the film.", "r²SCAN": 4.0}, {"member": "cell 2, site 124", "note": "Its form leaves a lasting rearrangement of the film. Its form lies over another that a wider search found at its site.", "r²SCAN": -1.0}, {"member": "cell 2, site 124, from a later search", "r²SCAN": 4.0}, {"member": "cell 2, site 126", "r²SCAN": 1.0}, {"member": "cell 2, site 80", "note": "Its form leaves a lasting rearrangement of the film.", "r²SCAN": 1.0}, {"member": "cell 2, site 98", "r²SCAN": -1.0}, {"member": "cell 3, site 106", "r²SCAN": 2.0}, {"member": "cell 3, site 118", "note": "Its form leaves a lasting rearrangement of the film.", "r²SCAN": 2.0}, {"member": "cell 3, site 125", "r²SCAN": 1.0}, {"member": "cell 3, site 150", "note": "Its form lies over another that a wider search found at its site.", "r²SCAN": 1.0}, {"member": "cell 4, site 139", "note": "Its form leaves a lasting rearrangement of the film.", "r²SCAN": 3.0}, {"member": "cell 4, site 81", "note": "Its form leaves a lasting rearrangement of the film.", "r²SCAN": 3.0}, {"member": "cell 4, site 84", "note": "Its form leaves a lasting rearrangement of the film.", "r²SCAN": 4.0}, {"member": "cell 4, site 90", "r²SCAN": 0.0}, {"member": "cell 5, site 151", "r²SCAN": 2.0}, {"member": "cell 5, site 157", "r²SCAN": 2.0}, {"member": "cell 5, site 161", "r²SCAN": 4.0}, {"member": "cell 5, site 163", "r²SCAN": 4.0}, {"member": "cell 6, site 110", "note": "Its form leaves a lasting rearrangement of the film. Its form lies over another that a wider search found at its site. Its form relaxes to another structure in HSE06.", "r²SCAN": 2.0}, {"member": "cell 6, site 119", "r²SCAN": 1.0}, {"member": "cell 6, site 138", "r²SCAN": 0.0}, {"member": "cell 6, site 161", "r²SCAN": 5.0}, {"member": "cell 7, site 159", "r²SCAN": 2.0}, {"member": "cell 7, site 73", "note": "Its form leaves a lasting rearrangement of the film.", "r²SCAN": -2.0}, {"member": "cell 7, site 89", "r²SCAN": 1.0}, {"member": "cell 7, site 97", "r²SCAN": -1.0}, {"member": "cell 8, site 113", "r²SCAN": 2.0}, {"member": "cell 8, site 122", "note": "Its form leaves a lasting rearrangement of the film. Its form relaxes to another structure in HSE06.", "r²SCAN": 1.0}, {"member": "cell 8, site 164", "note": "Its form lies over another that a wider search found at its site.", "r²SCAN": 2.0}, {"member": "cell 8, site 164, from a later search", "note": "Its form leaves a lasting rearrangement of the film.", "r²SCAN": 4.0}, {"member": "cell 8, site 91", "note": "Its form leaves a lasting rearrangement of the film.", "r²SCAN": 4.0}]}, {"quantity": "the Ga 2p shift of a metal with a share of the trapped electrons at charge 0, with the hole, in eV", "methods_and_checks": ["Plane-wave PAW DFT in VASP 6.6.1, with the potentials In_d, Ga_d_GW, Zn, O and H, at 450 eV, in a periodic amorphous cell of about 72 metal atoms, made self-consistent at the one k-point (¼, ¼, ¼). Each run begins with a rough one in PBEsol, which in a charged cell gives a BRMIX warning, as it starts from neutral atoms. Every run is a single point at a structure that r²SCAN relaxed in our DFT code, in a cell that a learned potential had quenched. A defect's structure is a minimum from a search about one site. It needn't be the lowest there, nor its charge the stable one. The cell has one defect for about 100 O, and a uniform background cancels any charge. Its O are matched to the perfect film's by the least movement, which also names any vacant site, and a distance from the defect is from the nearest of that site and its H. r²SCAN and LAK are meta-GGAs, and HSE06 is a screened hybrid. A shift is a core electron's binding energy, as XPS sees it, less its element's mean in the perfect cell. An initial-state shift has no hole, and is that of the depth of r²SCAN's 1s level, for the metals too. A shift with the hole comes from the cost in total energy of taking an electron from one atom's O 1s, In 3d, Ga 2p or Zn 2p shell and out of the cell, while the valence electrons relax, without spin, and the atoms and the other core electrons are held. That cost less the 1s level's depth is set against its mean over eight O, or two atoms of that metal, drawn at random from the perfect cell, and the difference is added to the initial-state shift. A defect's cell is aligned with the perfect one on the levels of the half of the atoms that lie furthest from the defect. The atoms described are any hydroxyl's O, the nearest metal to any H on metal and, where electrons are trapped, the nearby metal or pair of metals whose spheres gain most s electrons in r²SCAN. Beside an H, those must also match the metals that hold the electrons in our DFT code. If that leaves no O or no metal, the most changed one is added, which is that within 4 Å whose 1s level the defect moves most, up or down. In, Ga and Zn count as bonded to O within 2.65, 2.35 and 2.5 Å, and to H within 2.45, 2.2 and 2.25, and H to O within 1.3. An initial-state shift can have the wrong sign beside a defect: in our first 450 or so defects, r²SCAN's hole added 0.4 to 1.0 eV at a hydroxyl, and took 0.3 to 1.0 eV from a metal with trapped electrons, 0.2 ± 0.1 from a hydride's metal and 0.1 ± 0.2 from an O beside a vacancy. Beside a charged defect that was alone, with no free carriers, the shifts would be roughly 0.2 eV higher for each positive charge and lower for each negative one, which can be 100% of them, and that isn't added. The few drawn atoms leave the zero of the shifts with a hole unsure by about 0.04 eV, or 8% of a shift of 0.5 eV. In five defects' cells, a cutoff of 600 eV or four k-points moved r²SCAN's shifts by at most 0.01 eV, or 2% of their mean size. Between gases, such shifts were within about 5% of those of PySCF with all electrons, though each metal had only two or three gases. No larger cell was tried, and no second code has repeated a film. Against hydroxyls' measured O 1s shifts in eight crystalline hydroxides and oxyhydroxides, r²SCAN's were 14% (0.16 eV) off on average, mostly too small, which passes our bar of 25%. LAK's and HSE06's were 12% off. In amorphous InGaZnO₄, ZnGa₂O₄ and ZnAl₂O₄, seven separations of O 1s from a metal's line, less the same in that metal's own oxide, were 92% (0.23 eV) off in r²SCAN, which misses that bar, though the sources themselves scatter by 0.1 to 0.3 eV. The shifts of metal–metal bonds in GaSe and InSe had the right sign and were 33% too small, but are too few for a test. No shift at a vacancy or a hydride was checked."], "members": [{"member": "cell 1, site 118, Ga 32 (3 O)", "r²SCAN": -0.41, "LAK": -0.45, "HSE06": -0.43}, {"member": "cell 1, site 132, Ga 20 (3 O)", "r²SCAN": -0.71, "LAK": -0.77, "HSE06": -0.78}, {"member": "cell 1, site 136, Ga 45 (4 O)", "r²SCAN": -0.3, "LAK": -0.3, "HSE06": -0.34}, {"member": "cell 1, site 136, Ga 48 (3 O)", "r²SCAN": -0.03, "LAK": -0.01, "HSE06": -0.05}, {"note": "Its form leaves a lasting rearrangement of the film.", "HSE06": -0.5}, {"member": "cell 2, site 124, Ga 19 (3 O)", "r²SCAN": 0.04, "LAK": 0.05, "HSE06": 0.08}, {"member": "cell 2, site 124, Ga 47 (3 O)", "r²SCAN": -0.07, "LAK": -0.08, "HSE06": -0.04}, {"member": "cell 2, site 80, Ga 42 (4 O)", "r²SCAN": -0.41, "LAK": -0.46}, {"member": "cell 2, site 98, Ga 20 (3 O)", "r²SCAN": -0.47}, {"member": "cell 3, site 106, Ga 22 (3 O)", "r²SCAN": -0.78, "LAK": -0.81}, {"member": "cell 3, site 118, Ga 49 (3 O)", "r²SCAN": -0.6, "LAK": -0.65, "HSE06": -0.62}, {"member": "cell 3, site 125, Ga 31 (3 O)", "r²SCAN": -0.41, "HSE06": -0.45}, {"member": "cell 3, site 125, Ga 40 (3 O)", "r²SCAN": 0.02, "LAK": 0.03, "HSE06": 0.0}, {"member": "cell 3, site 150, Ga 53 (3 O)", "note": "Its form leaves a lasting rearrangement of the film.", "r²SCAN": -0.4, "LAK": -0.43, "HSE06": -0.43}, {"member": "cell 4, site 139, Ga 29 (3 O)", "r²SCAN": 0.02, "LAK": 0.03, "HSE06": -0.01}, {"member": "cell 4, site 139, Ga 45 (3 O)", "r²SCAN": -0.22}, {"member": "cell 4, site 81, Ga 26 (3 O)", "r²SCAN": -0.1, "HSE06": -0.11}, {"member": "cell 4, site 84, Ga 35 (3 O)", "r²SCAN": -0.52}, {"member": "cell 4, site 84, Ga 53 (3 O)", "r²SCAN": -0.35, "LAK": -0.37, "HSE06": -0.39}, {"member": "cell 5, site 151, Ga 44 (3 O)", "r²SCAN": -0.41, "HSE06": -0.45}, {"member": "cell 5, site 161, Ga 31 (3 O)", "r²SCAN": -0.12, "LAK": -0.13, "HSE06": -0.11}, {"member": "cell 5, site 163, Ga 42 (3 O)", "r²SCAN": -0.39, "LAK": -0.39, "HSE06": -0.45}, {"member": "cell 6, site 110, Ga 41 (3 O)", "note": "Its form leaves a lasting rearrangement of the film.", "r²SCAN": 0.11, "LAK": 0.08, "HSE06": 0.11}, {"member": "cell 6, site 119, Ga 25 (3 O)"}, {"member": "cell 6, site 119, Ga 53 (3 O)", "r²SCAN": -0.45, "LAK": -0.47, "HSE06": -0.5}, {"member": "cell 6, site 138, Ga 26 (3 O)", "r²SCAN": -0.45, "HSE06": -0.5}, {"member": "cell 6, site 138, Ga 51 (3 O)", "r²SCAN": -0.67, "LAK": -0.7, "HSE06": -0.73}, {"member": "cell 6, site 161, Ga 32 (3 O)", "note": "Its form leaves a lasting rearrangement of the film.", "r²SCAN": -0.08, "LAK": -0.04, "HSE06": -0.12}, {"member": "cell 7, site 159, Ga 30 (3 O)", "r²SCAN": -0.21}, {"member": "cell 7, site 159, Ga 45 (3 O)", "r²SCAN": -0.06, "LAK": -0.09, "HSE06": -0.07}, {"member": "cell 7, site 73, Ga 52 (3 O)", "LAK": -0.29, "HSE06": -0.24}, {"member": "cell 7, site 89, Ga 28 (3 O)", "r²SCAN": -0.24, "HSE06": -0.25}, {"member": "cell 7, site 97, Ga 26 (4 O)", "r²SCAN": -0.3, "LAK": -0.29, "HSE06": -0.34}, {"member": "cell 7, site 97, Ga 47 (3 O)", "LAK": -0.69, "HSE06": -0.68}, {"r²SCAN": -0.66, "LAK": -0.7, "HSE06": -0.71}, {"member": "cell 8, site 122, Ga 29 (3 O)", "note": "Its form leaves a lasting rearrangement of the film.", "r²SCAN": -0.32, "LAK": -0.34, "HSE06": -0.34}, {"member": "cell 8, site 122, Ga 34 (3 O)", "note": "Its form leaves a lasting rearrangement of the film.", "r²SCAN": -0.2, "HSE06": -0.22}, {"member": "cell 8, site 164, Ga 19 (3 O)", "note": "Its form leaves a lasting rearrangement of the film.", "r²SCAN": -0.28, "LAK": -0.32, "HSE06": -0.28}]}, {"quantity": "the In 3d shift of a metal with a share of the trapped electrons at charge 0, with the hole, in eV", "methods_and_checks": ["Plane-wave PAW DFT in VASP 6.6.1, with the potentials In_d, Ga_d_GW, Zn, O and H, at 450 eV, in a periodic amorphous cell of about 72 metal atoms, made self-consistent at the one k-point (¼, ¼, ¼). Each run begins with a rough one in PBEsol, which in a charged cell gives a BRMIX warning, as it starts from neutral atoms. Every run is a single point at a structure that r²SCAN relaxed in our DFT code, in a cell that a learned potential had quenched. A defect's structure is a minimum from a search about one site. It needn't be the lowest there, nor its charge the stable one. The cell has one defect for about 100 O, and a uniform background cancels any charge. Its O are matched to the perfect film's by the least movement, which also names any vacant site, and a distance from the defect is from the nearest of that site and its H. r²SCAN and LAK are meta-GGAs, and HSE06 is a screened hybrid. A shift is a core electron's binding energy, as XPS sees it, less its element's mean in the perfect cell. An initial-state shift has no hole, and is that of the depth of r²SCAN's 1s level, for the metals too. A shift with the hole comes from the cost in total energy of taking an electron from one atom's O 1s, In 3d, Ga 2p or Zn 2p shell and out of the cell, while the valence electrons relax, without spin, and the atoms and the other core electrons are held. That cost less the 1s level's depth is set against its mean over eight O, or two atoms of that metal, drawn at random from the perfect cell, and the difference is added to the initial-state shift. A defect's cell is aligned with the perfect one on the levels of the half of the atoms that lie furthest from the defect. The atoms described are any hydroxyl's O, the nearest metal to any H on metal and, where electrons are trapped, the nearby metal or pair of metals whose spheres gain most s electrons in r²SCAN. Beside an H, those must also match the metals that hold the electrons in our DFT code. If that leaves no O or no metal, the most changed one is added, which is that within 4 Å whose 1s level the defect moves most, up or down. In, Ga and Zn count as bonded to O within 2.65, 2.35 and 2.5 Å, and to H within 2.45, 2.2 and 2.25, and H to O within 1.3. An initial-state shift can have the wrong sign beside a defect: in our first 450 or so defects, r²SCAN's hole added 0.4 to 1.0 eV at a hydroxyl, and took 0.3 to 1.0 eV from a metal with trapped electrons, 0.2 ± 0.1 from a hydride's metal and 0.1 ± 0.2 from an O beside a vacancy. Beside a charged defect that was alone, with no free carriers, the shifts would be roughly 0.2 eV higher for each positive charge and lower for each negative one, which can be 100% of them, and that isn't added. The few drawn atoms leave the zero of the shifts with a hole unsure by about 0.04 eV, or 8% of a shift of 0.5 eV. In five defects' cells, a cutoff of 600 eV or four k-points moved r²SCAN's shifts by at most 0.01 eV, or 2% of their mean size. Between gases, such shifts were within about 5% of those of PySCF with all electrons, though each metal had only two or three gases. No larger cell was tried, and no second code has repeated a film. Against hydroxyls' measured O 1s shifts in eight crystalline hydroxides and oxyhydroxides, r²SCAN's were 14% (0.16 eV) off on average, mostly too small, which passes our bar of 25%. LAK's and HSE06's were 12% off. In amorphous InGaZnO₄, ZnGa₂O₄ and ZnAl₂O₄, seven separations of O 1s from a metal's line, less the same in that metal's own oxide, were 92% (0.23 eV) off in r²SCAN, which misses that bar, though the sources themselves scatter by 0.1 to 0.3 eV. The shifts of metal–metal bonds in GaSe and InSe had the right sign and were 33% too small, but are too few for a test. No shift at a vacancy or a hydride was checked."], "members": [{"member": "cell 1, site 118, In 10 (4 O)", "r²SCAN": -0.1, "LAK": -0.09, "HSE06": -0.12}, {"member": "cell 1, site 132, In 4 (4 O)", "r²SCAN": -0.73, "LAK": -0.77}, {"note": "Its form leaves a lasting rearrangement of the film."}, {"note": "Its form leaves a lasting rearrangement of the film.", "LAK": -1.0}, {"note": "Its form leaves a lasting rearrangement of the film."}, {"member": "cell 2, site 80, In 1 (3 O)"}, {"member": "cell 2, site 98, In 15 (4 O)", "HSE06": -0.62}, {"member": "cell 3, site 106, In 2 (5 O)", "r²SCAN": -0.35, "LAK": -0.36, "HSE06": -0.43}, {"member": "cell 3, site 118, In 13 (5 O)", "r²SCAN": -0.09, "LAK": -0.09, "HSE06": -0.16}, {"member": "cell 3, site 150, In 17 (4 O)", "note": "Its form leaves a lasting rearrangement of the film.", "HSE06": -0.32}, {"member": "cell 4, site 81, In 7 (4 O)", "HSE06": 0.12}, {"member": "cell 5, site 151, In 17 (4 O)", "r²SCAN": -0.13, "LAK": -0.13}, {"member": "cell 5, site 161, In 16 (3 O)", "HSE06": -0.16}, {"member": "cell 6, site 110, In 5 (3 O)", "note": "Its form leaves a lasting rearrangement of the film.", "HSE06": 0.2}, {"member": "cell 7, site 73, In 8 (4 O)", "r²SCAN": -0.06, "LAK": -0.06, "HSE06": -0.1}, {"member": "cell 8, site 91, In 6 (4 O)", "r²SCAN": -0.21, "LAK": -0.2}]}, {"quantity": "the O 1s shift of the most changed O within 4 Å at charge 0, with the hole, in eV", "methods_and_checks": ["Plane-wave PAW DFT in VASP 6.6.1, with the potentials In_d, Ga_d_GW, Zn, O and H, at 450 eV, in a periodic amorphous cell of about 72 metal atoms, made self-consistent at the one k-point (¼, ¼, ¼). Each run begins with a rough one in PBEsol, which in a charged cell gives a BRMIX warning, as it starts from neutral atoms. Every run is a single point at a structure that r²SCAN relaxed in our DFT code, in a cell that a learned potential had quenched. A defect's structure is a minimum from a search about one site. It needn't be the lowest there, nor its charge the stable one. The cell has one defect for about 100 O, and a uniform background cancels any charge. Its O are matched to the perfect film's by the least movement, which also names any vacant site, and a distance from the defect is from the nearest of that site and its H. r²SCAN and LAK are meta-GGAs, and HSE06 is a screened hybrid. A shift is a core electron's binding energy, as XPS sees it, less its element's mean in the perfect cell. An initial-state shift has no hole, and is that of the depth of r²SCAN's 1s level, for the metals too. A shift with the hole comes from the cost in total energy of taking an electron from one atom's O 1s, In 3d, Ga 2p or Zn 2p shell and out of the cell, while the valence electrons relax, without spin, and the atoms and the other core electrons are held. That cost less the 1s level's depth is set against its mean over eight O, or two atoms of that metal, drawn at random from the perfect cell, and the difference is added to the initial-state shift. A defect's cell is aligned with the perfect one on the levels of the half of the atoms that lie furthest from the defect. The atoms described are any hydroxyl's O, the nearest metal to any H on metal and, where electrons are trapped, the nearby metal or pair of metals whose spheres gain most s electrons in r²SCAN. Beside an H, those must also match the metals that hold the electrons in our DFT code. If that leaves no O or no metal, the most changed one is added, which is that within 4 Å whose 1s level the defect moves most, up or down. In, Ga and Zn count as bonded to O within 2.65, 2.35 and 2.5 Å, and to H within 2.45, 2.2 and 2.25, and H to O within 1.3. An initial-state shift can have the wrong sign beside a defect: in our first 450 or so defects, r²SCAN's hole added 0.4 to 1.0 eV at a hydroxyl, and took 0.3 to 1.0 eV from a metal with trapped electrons, 0.2 ± 0.1 from a hydride's metal and 0.1 ± 0.2 from an O beside a vacancy. Beside a charged defect that was alone, with no free carriers, the shifts would be roughly 0.2 eV higher for each positive charge and lower for each negative one, which can be 100% of them, and that isn't added. The few drawn atoms leave the zero of the shifts with a hole unsure by about 0.04 eV, or 8% of a shift of 0.5 eV. In five defects' cells, a cutoff of 600 eV or four k-points moved r²SCAN's shifts by at most 0.01 eV, or 2% of their mean size. Between gases, such shifts were within about 5% of those of PySCF with all electrons, though each metal had only two or three gases. No larger cell was tried, and no second code has repeated a film. Against hydroxyls' measured O 1s shifts in eight crystalline hydroxides and oxyhydroxides, r²SCAN's were 14% (0.16 eV) off on average, mostly too small, which passes our bar of 25%. LAK's and HSE06's were 12% off. In amorphous InGaZnO₄, ZnGa₂O₄ and ZnAl₂O₄, seven separations of O 1s from a metal's line, less the same in that metal's own oxide, were 92% (0.23 eV) off in r²SCAN, which misses that bar, though the sources themselves scatter by 0.1 to 0.3 eV. The shifts of metal–metal bonds in GaSe and InSe had the right sign and were 33% too small, but are too few for a test. No shift at a vacancy or a hydride was checked."], "members": [{"member": "cell 1, site 118, O 159 (Ga2Zn)", "r²SCAN": 0.39, "LAK": 0.39, "HSE06": 0.39}, {"member": "cell 1, site 132, O 72 (Ga2Zn)", "r²SCAN": -0.22, "LAK": -0.25}, {"member": "cell 1, site 136, O 133 (InGa2Zn)", "LAK": 0.6}, {"note": "Its form leaves a lasting rearrangement of the film."}, {"member": "cell 2, site 124, O 83 (In2Ga)", "r²SCAN": -0.84, "LAK": -0.84, "HSE06": -0.86}, {"note": "Its form leaves a lasting rearrangement of the film.", "r²SCAN": -1.1, "LAK": -1.12, "HSE06": -1.2}, {"member": "cell 2, site 80, O 127 (InGaZn)", "LAK": -0.66, "HSE06": -0.69}, {"member": "cell 2, site 98, O 106 (InGaZn)", "r²SCAN": -0.86, "LAK": -0.86, "HSE06": -0.94}, {"member": "cell 3, site 106, O 133 (InGa2)", "r²SCAN": 0.22}, {"member": "cell 3, site 118, O 87 (InGaZn2)", "r²SCAN": -0.03, "LAK": -0.07, "HSE06": -0.05}, {"member": "cell 3, site 125, O 79 (Ga2Zn)", "r²SCAN": -0.1, "LAK": -0.12}, {"member": "cell 3, site 150, O 98 (InGaZn)", "note": "Its form leaves a lasting rearrangement of the film.", "r²SCAN": -0.58}, {"member": "cell 4, site 139, O 152 (Ga2Zn)", "r²SCAN": 0.4, "LAK": 0.4, "HSE06": 0.39}, {"member": "cell 4, site 81, O 90 (In3Ga)", "r²SCAN": 0.24, "LAK": 0.25}, {"member": "cell 4, site 84, O 100 (InGa2)", "r²SCAN": 0.63, "LAK": 0.66, "HSE06": 0.67}, {"member": "cell 4, site 90, O 92 (InGaZn2)"}, {"member": "cell 5, site 151, O 112 (InGaZn)", "r²SCAN": 0.09, "LAK": 0.1, "HSE06": 0.1}, {"r²SCAN": 0.16}, {"member": "cell 5, site 161, O 88 (InGaZn)", "r²SCAN": -0.31, "LAK": -0.34, "HSE06": -0.31}, {"member": "cell 5, site 163, O 156 (InGaZn2)", "LAK": 0.11}, {"member": "cell 6, site 110, O 93 (Ga2Zn)", "note": "Its form leaves a lasting rearrangement of the film.", "r²SCAN": 0.2, "LAK": 0.2}, {"member": "cell 6, site 119, O 129 (In2Ga)", "r²SCAN": -0.34, "LAK": -0.37, "HSE06": -0.33}, {"member": "cell 6, site 138, O 137 (InGa2)", "r²SCAN": -0.07, "LAK": -0.1, "HSE06": -0.08}, {"member": "cell 6, site 161, O 72 (InGaZn)", "note": "Its form leaves a lasting rearrangement of the film.", "r²SCAN": 0.62, "LAK": 0.61, "HSE06": 0.67}, {"member": "cell 7, site 159, O 115 (Ga2Zn)", "r²SCAN": 0.16, "LAK": 0.16}, {"member": "cell 7, site 73, O 136 (InGa2)", "HSE06": -0.16}, {"member": "cell 7, site 89, O 89 (In2Ga)", "r²SCAN": 0.01, "LAK": 0.03, "HSE06": 0.02}, {"member": "cell 7, site 97, O 95 (Ga3Zn)", "r²SCAN": -0.04, "LAK": -0.06, "HSE06": -0.05}, {"LAK": -0.25, "HSE06": -0.24}, {"member": "cell 8, site 122, O 111 (Ga2)", "note": "Its form leaves a lasting rearrangement of the film.", "r²SCAN": -0.52, "LAK": -0.47, "HSE06": -0.55}, {"member": "cell 8, site 164, O 72 (InGaZn)", "note": "Its form leaves a lasting rearrangement of the film.", "LAK": 0.22, "HSE06": 0.21}, {"member": "cell 8, site 91, O 74 (Ga2Zn2)", "r²SCAN": -0.25, "LAK": -0.3}]}, {"quantity": "the O 1s shift of the most changed O within 4 Å at charge +2, with the hole, in eV", "methods_and_checks": ["Plane-wave PAW DFT in VASP 6.6.1, with the potentials In_d, Ga_d_GW, Zn, O and H, at 450 eV, in a periodic amorphous cell of about 72 metal atoms, made self-consistent at the one k-point (¼, ¼, ¼). Each run begins with a rough one in PBEsol, which in a charged cell gives a BRMIX warning, as it starts from neutral atoms. Every run is a single point at a structure that r²SCAN relaxed in our DFT code, in a cell that a learned potential had quenched. A defect's structure is a minimum from a search about one site. It needn't be the lowest there, nor its charge the stable one. The cell has one defect for about 100 O, and a uniform background cancels any charge. Its O are matched to the perfect film's by the least movement, which also names any vacant site, and a distance from the defect is from the nearest of that site and its H. r²SCAN and LAK are meta-GGAs, and HSE06 is a screened hybrid. A shift is a core electron's binding energy, as XPS sees it, less its element's mean in the perfect cell. An initial-state shift has no hole, and is that of the depth of r²SCAN's 1s level, for the metals too. A shift with the hole comes from the cost in total energy of taking an electron from one atom's O 1s, In 3d, Ga 2p or Zn 2p shell and out of the cell, while the valence electrons relax, without spin, and the atoms and the other core electrons are held. That cost less the 1s level's depth is set against its mean over eight O, or two atoms of that metal, drawn at random from the perfect cell, and the difference is added to the initial-state shift. A defect's cell is aligned with the perfect one on the levels of the half of the atoms that lie furthest from the defect. The atoms described are any hydroxyl's O, the nearest metal to any H on metal and, where electrons are trapped, the nearby metal or pair of metals whose spheres gain most s electrons in r²SCAN. Beside an H, those must also match the metals that hold the electrons in our DFT code. If that leaves no O or no metal, the most changed one is added, which is that within 4 Å whose 1s level the defect moves most, up or down. In, Ga and Zn count as bonded to O within 2.65, 2.35 and 2.5 Å, and to H within 2.45, 2.2 and 2.25, and H to O within 1.3. An initial-state shift can have the wrong sign beside a defect: in our first 450 or so defects, r²SCAN's hole added 0.4 to 1.0 eV at a hydroxyl, and took 0.3 to 1.0 eV from a metal with trapped electrons, 0.2 ± 0.1 from a hydride's metal and 0.1 ± 0.2 from an O beside a vacancy. Beside a charged defect that was alone, with no free carriers, the shifts would be roughly 0.2 eV higher for each positive charge and lower for each negative one, which can be 100% of them, and that isn't added. The few drawn atoms leave the zero of the shifts with a hole unsure by about 0.04 eV, or 8% of a shift of 0.5 eV. In five defects' cells, a cutoff of 600 eV or four k-points moved r²SCAN's shifts by at most 0.01 eV, or 2% of their mean size. Between gases, such shifts were within about 5% of those of PySCF with all electrons, though each metal had only two or three gases. No larger cell was tried, and no second code has repeated a film. Against hydroxyls' measured O 1s shifts in eight crystalline hydroxides and oxyhydroxides, r²SCAN's were 14% (0.16 eV) off on average, mostly too small, which passes our bar of 25%. LAK's and HSE06's were 12% off. In amorphous InGaZnO₄, ZnGa₂O₄ and ZnAl₂O₄, seven separations of O 1s from a metal's line, less the same in that metal's own oxide, were 92% (0.23 eV) off in r²SCAN, which misses that bar, though the sources themselves scatter by 0.1 to 0.3 eV. The shifts of metal–metal bonds in GaSe and InSe had the right sign and were 33% too small, but are too few for a test. No shift at a vacancy or a hydride was checked."], "members": [{"member": "cell 1, site 118, O 159 (Ga2Zn)", "r²SCAN": 0.45, "LAK": 0.45, "HSE06": 0.46}, {"member": "cell 1, site 132, O 72 (InGa2Zn)", "r²SCAN": 0.95, "LAK": 0.95, "HSE06": 0.99}, {"member": "cell 1, site 136, O 77 (InGa2)", "r²SCAN": 0.22, "LAK": 0.25}, {"note": "Its form leaves a lasting rearrangement of the film.", "r²SCAN": 0.21}, {"member": "cell 2, site 124, O 105 (In2Ga)", "note": "Its form leaves a lasting rearrangement of the film. Its form lies over another that a wider search found at its site.", "r²SCAN": -0.43, "LAK": -0.41, "HSE06": -0.42}, {"member": "cell 2, site 124, from a later search, O 75 (InGa2Zn)", "r²SCAN": 0.84, "LAK": 0.85}, {"member": "cell 2, site 80, O 127 (InGaZn)", "note": "Its form leaves a lasting rearrangement of the film."}, {"member": "cell 2, site 98, O 99 (GaZn2)"}, {"member": "cell 3, site 106, O 73 (Ga3)", "r²SCAN": 0.62, "LAK": 0.65}, {"member": "cell 3, site 118, O 97 (In2Ga)", "note": "Its form leaves a lasting rearrangement of the film.", "r²SCAN": 0.08, "LAK": 0.1, "HSE06": 0.09}, {"member": "cell 3, site 125, O 141 (InGa2Zn)", "r²SCAN": 0.68, "LAK": 0.72, "HSE06": 0.71}, {"member": "cell 3, site 150, O 107 (In2Ga2)", "note": "Its form lies over another that a wider search found at its site.", "r²SCAN": 0.6, "LAK": 0.61, "HSE06": 0.63}, {"member": "cell 4, site 139, O 152 (Ga2Zn)", "note": "Its form leaves a lasting rearrangement of the film.", "r²SCAN": 0.74, "LAK": 0.74, "HSE06": 0.74}, {"member": "cell 4, site 81, O 90 (In3Ga)", "note": "Its form leaves a lasting rearrangement of the film.", "r²SCAN": 0.85, "HSE06": 0.91}, {"member": "cell 4, site 84, O 136 (Ga2Zn)", "note": "Its form leaves a lasting rearrangement of the film.", "r²SCAN": 0.42, "LAK": 0.42}, {"member": "cell 4, site 90, O 92 (InGaZn2)", "r²SCAN": -0.12, "HSE06": -0.16}, {"member": "cell 5, site 151, O 123 (Ga2Zn2)", "r²SCAN": 0.43, "LAK": 0.43, "HSE06": 0.45}, {"LAK": 0.29, "HSE06": 0.33}, {"member": "cell 5, site 161, O 110 (Ga2Zn)", "r²SCAN": 0.68, "LAK": 0.68, "HSE06": 0.72}, {"member": "cell 5, site 163, O 156 (InGaZn2)", "r²SCAN": 0.5, "LAK": 0.5, "HSE06": 0.52}, {"member": "cell 6, site 110, O 146 (InGa2Zn)", "note": "Its form leaves a lasting rearrangement of the film. Its form lies over another that a wider search found at its site. Its form relaxes to another structure in HSE06.", "LAK": 1.04, "HSE06": 1.1}, {"member": "cell 6, site 119, O 87 (Ga2Zn)", "r²SCAN": 1.01, "LAK": 1.01, "HSE06": 1.06}, {"member": "cell 6, site 138, O 73 (In2Ga)", "r²SCAN": -0.29, "LAK": -0.25, "HSE06": -0.3}, {"member": "cell 6, site 161, O 79 (GaZn2)", "LAK": 0.46}, {"member": "cell 7, site 159, O 83 (InGa2)", "LAK": 0.58}, {"member": "cell 7, site 73, O 81 (InGa2)", "note": "Its form leaves a lasting rearrangement of the film.", "r²SCAN": 0.45}, {"member": "cell 7, site 89, O 130 (InGaZn)", "r²SCAN": 0.47, "LAK": 0.5, "HSE06": 0.5}, {"member": "cell 7, site 97, O 112 (In2GaZn)", "r²SCAN": 0.05, "LAK": 0.07, "HSE06": 0.05}, {"member": "cell 8, site 122, O 111 (Ga3)", "note": "Its form leaves a lasting rearrangement of the film. Its form relaxes to another structure in HSE06.", "r²SCAN": 0.85, "LAK": 0.89, "HSE06": 0.89}, {"member": "cell 8, site 164, O 115 (Ga3)", "note": "Its form lies over another that a wider search found at its site.", "r²SCAN": 1.01, "LAK": 1.03, "HSE06": 1.07}, {"member": "cell 8, site 164, from a later search, O 163 (Ga2Zn2)", "note": "Its form leaves a lasting rearrangement of the film.", "r²SCAN": 1.44, "LAK": 1.46, "HSE06": 1.49}, {"member": "cell 8, site 91, O 74 (Ga2Zn2)", "note": "Its form leaves a lasting rearrangement of the film.", "r²SCAN": 0.36, "LAK": 0.36, "HSE06": 0.38}]}, {"quantity": "the Zn 2p shift of the most changed metal within 4 Å at charge +2, with the hole, in eV", "methods_and_checks": ["Plane-wave PAW DFT in VASP 6.6.1, with the potentials In_d, Ga_d_GW, Zn, O and H, at 450 eV, in a periodic amorphous cell of about 72 metal atoms, made self-consistent at the one k-point (¼, ¼, ¼). Each run begins with a rough one in PBEsol, which in a charged cell gives a BRMIX warning, as it starts from neutral atoms. Every run is a single point at a structure that r²SCAN relaxed in our DFT code, in a cell that a learned potential had quenched. A defect's structure is a minimum from a search about one site. It needn't be the lowest there, nor its charge the stable one. The cell has one defect for about 100 O, and a uniform background cancels any charge. Its O are matched to the perfect film's by the least movement, which also names any vacant site, and a distance from the defect is from the nearest of that site and its H. r²SCAN and LAK are meta-GGAs, and HSE06 is a screened hybrid. A shift is a core electron's binding energy, as XPS sees it, less its element's mean in the perfect cell. An initial-state shift has no hole, and is that of the depth of r²SCAN's 1s level, for the metals too. A shift with the hole comes from the cost in total energy of taking an electron from one atom's O 1s, In 3d, Ga 2p or Zn 2p shell and out of the cell, while the valence electrons relax, without spin, and the atoms and the other core electrons are held. That cost less the 1s level's depth is set against its mean over eight O, or two atoms of that metal, drawn at random from the perfect cell, and the difference is added to the initial-state shift. A defect's cell is aligned with the perfect one on the levels of the half of the atoms that lie furthest from the defect. The atoms described are any hydroxyl's O, the nearest metal to any H on metal and, where electrons are trapped, the nearby metal or pair of metals whose spheres gain most s electrons in r²SCAN. Beside an H, those must also match the metals that hold the electrons in our DFT code. If that leaves no O or no metal, the most changed one is added, which is that within 4 Å whose 1s level the defect moves most, up or down. In, Ga and Zn count as bonded to O within 2.65, 2.35 and 2.5 Å, and to H within 2.45, 2.2 and 2.25, and H to O within 1.3. An initial-state shift can have the wrong sign beside a defect: in our first 450 or so defects, r²SCAN's hole added 0.4 to 1.0 eV at a hydroxyl, and took 0.3 to 1.0 eV from a metal with trapped electrons, 0.2 ± 0.1 from a hydride's metal and 0.1 ± 0.2 from an O beside a vacancy. Beside a charged defect that was alone, with no free carriers, the shifts would be roughly 0.2 eV higher for each positive charge and lower for each negative one, which can be 100% of them, and that isn't added. The few drawn atoms leave the zero of the shifts with a hole unsure by about 0.04 eV, or 8% of a shift of 0.5 eV. In five defects' cells, a cutoff of 600 eV or four k-points moved r²SCAN's shifts by at most 0.01 eV, or 2% of their mean size. Between gases, such shifts were within about 5% of those of PySCF with all electrons, though each metal had only two or three gases. No larger cell was tried, and no second code has repeated a film. Against hydroxyls' measured O 1s shifts in eight crystalline hydroxides and oxyhydroxides, r²SCAN's were 14% (0.16 eV) off on average, mostly too small, which passes our bar of 25%. LAK's and HSE06's were 12% off. In amorphous InGaZnO₄, ZnGa₂O₄ and ZnAl₂O₄, seven separations of O 1s from a metal's line, less the same in that metal's own oxide, were 92% (0.23 eV) off in r²SCAN, which misses that bar, though the sources themselves scatter by 0.1 to 0.3 eV. The shifts of metal–metal bonds in GaSe and InSe had the right sign and were 33% too small, but are too few for a test. No shift at a vacancy or a hydride was checked."], "members": [{"member": "cell 1, site 118, Zn 70 (4 O)", "r²SCAN": 0.7, "LAK": 0.7}, {"member": "cell 1, site 136, Zn 59 (4 O)", "r²SCAN": -0.25}, {"member": "cell 2, site 124, Zn 64 (3 O)", "note": "Its form leaves a lasting rearrangement of the film. Its form lies over another that a wider search found at its site.", "LAK": 0.37, "HSE06": 0.47}, {"member": "cell 3, site 118, Zn 62 (4 O)", "note": "Its form leaves a lasting rearrangement of the film.", "r²SCAN": 0.69, "LAK": 0.72, "HSE06": 0.77}, {"member": "cell 4, site 90, Zn 59 (3 O)", "r²SCAN": 0.91, "LAK": 0.95, "HSE06": 0.95}, {"member": "cell 5, site 151, Zn 66 (4 O)", "r²SCAN": 0.66, "LAK": 0.68, "HSE06": 0.66}, {"LAK": 0.78}, {"member": "cell 5, site 163, Zn 59 (4 O)", "r²SCAN": 0.58}, {"member": "cell 6, site 119, Zn 55 (3 O)", "r²SCAN": 1.1, "LAK": 1.1}, {"member": "cell 6, site 161, Zn 59 (3 O)", "r²SCAN": 0.86, "HSE06": 0.92}, {"member": "cell 8, site 91, Zn 56 (4 O)", "note": "Its form leaves a lasting rearrangement of the film.", "r²SCAN": 0.9, "LAK": 0.9, "HSE06": 0.95}]}, {"quantity": "the Ga 2p shift of the most changed metal within 4 Å at charge +2, with the hole, in eV", "methods_and_checks": ["Plane-wave PAW DFT in VASP 6.6.1, with the potentials In_d, Ga_d_GW, Zn, O and H, at 450 eV, in a periodic amorphous cell of about 72 metal atoms, made self-consistent at the one k-point (¼, ¼, ¼). Each run begins with a rough one in PBEsol, which in a charged cell gives a BRMIX warning, as it starts from neutral atoms. Every run is a single point at a structure that r²SCAN relaxed in our DFT code, in a cell that a learned potential had quenched. A defect's structure is a minimum from a search about one site. It needn't be the lowest there, nor its charge the stable one. The cell has one defect for about 100 O, and a uniform background cancels any charge. Its O are matched to the perfect film's by the least movement, which also names any vacant site, and a distance from the defect is from the nearest of that site and its H. r²SCAN and LAK are meta-GGAs, and HSE06 is a screened hybrid. A shift is a core electron's binding energy, as XPS sees it, less its element's mean in the perfect cell. An initial-state shift has no hole, and is that of the depth of r²SCAN's 1s level, for the metals too. A shift with the hole comes from the cost in total energy of taking an electron from one atom's O 1s, In 3d, Ga 2p or Zn 2p shell and out of the cell, while the valence electrons relax, without spin, and the atoms and the other core electrons are held. That cost less the 1s level's depth is set against its mean over eight O, or two atoms of that metal, drawn at random from the perfect cell, and the difference is added to the initial-state shift. A defect's cell is aligned with the perfect one on the levels of the half of the atoms that lie furthest from the defect. The atoms described are any hydroxyl's O, the nearest metal to any H on metal and, where electrons are trapped, the nearby metal or pair of metals whose spheres gain most s electrons in r²SCAN. Beside an H, those must also match the metals that hold the electrons in our DFT code. If that leaves no O or no metal, the most changed one is added, which is that within 4 Å whose 1s level the defect moves most, up or down. In, Ga and Zn count as bonded to O within 2.65, 2.35 and 2.5 Å, and to H within 2.45, 2.2 and 2.25, and H to O within 1.3. An initial-state shift can have the wrong sign beside a defect: in our first 450 or so defects, r²SCAN's hole added 0.4 to 1.0 eV at a hydroxyl, and took 0.3 to 1.0 eV from a metal with trapped electrons, 0.2 ± 0.1 from a hydride's metal and 0.1 ± 0.2 from an O beside a vacancy. Beside a charged defect that was alone, with no free carriers, the shifts would be roughly 0.2 eV higher for each positive charge and lower for each negative one, which can be 100% of them, and that isn't added. The few drawn atoms leave the zero of the shifts with a hole unsure by about 0.04 eV, or 8% of a shift of 0.5 eV. In five defects' cells, a cutoff of 600 eV or four k-points moved r²SCAN's shifts by at most 0.01 eV, or 2% of their mean size. Between gases, such shifts were within about 5% of those of PySCF with all electrons, though each metal had only two or three gases. No larger cell was tried, and no second code has repeated a film. Against hydroxyls' measured O 1s shifts in eight crystalline hydroxides and oxyhydroxides, r²SCAN's were 14% (0.16 eV) off on average, mostly too small, which passes our bar of 25%. LAK's and HSE06's were 12% off. In amorphous InGaZnO₄, ZnGa₂O₄ and ZnAl₂O₄, seven separations of O 1s from a metal's line, less the same in that metal's own oxide, were 92% (0.23 eV) off in r²SCAN, which misses that bar, though the sources themselves scatter by 0.1 to 0.3 eV. The shifts of metal–metal bonds in GaSe and InSe had the right sign and were 33% too small, but are too few for a test. No shift at a vacancy or a hydride was checked."], "members": [{"member": "cell 1, site 132, Ga 25 (4 O)", "LAK": 0.6, "HSE06": 0.61}, {"note": "Its form leaves a lasting rearrangement of the film.", "LAK": 0.6, "HSE06": 0.55}, {"member": "cell 2, site 98, Ga 49 (4 O)"}, {"member": "cell 3, site 125, Ga 40 (4 O)", "r²SCAN": 1.11, "LAK": 1.13, "HSE06": 1.21}, {"member": "cell 3, site 150, Ga 34 (4 O)", "note": "Its form lies over another that a wider search found at its site.", "r²SCAN": 0.47, "LAK": 0.46}, {"member": "cell 4, site 139, Ga 29 (4 O)", "note": "Its form leaves a lasting rearrangement of the film.", "r²SCAN": 0.96, "LAK": 0.97, "HSE06": 1.01}, {"member": "cell 4, site 84, Ga 35 (4 O)", "note": "Its form leaves a lasting rearrangement of the film.", "LAK": 0.42, "HSE06": 0.47}, {"member": "cell 5, site 161, Ga 31 (4 O)", "r²SCAN": 0.43, "LAK": 0.45, "HSE06": 0.45}, {"member": "cell 6, site 138, Ga 51 (4 O)", "LAK": 0.22}, {"member": "cell 7, site 159, Ga 45 (5 O)", "r²SCAN": 0.77, "LAK": 0.78}, {"member": "cell 7, site 73, Ga 34 (5 O)", "note": "Its form leaves a lasting rearrangement of the film.", "LAK": 0.55}, {"member": "cell 7, site 89, Ga 28 (3 O)", "r²SCAN": 1.12, "LAK": 1.08, "HSE06": 1.26}, {"member": "cell 7, site 97, Ga 47 (5 O)", "r²SCAN": 0.07, "LAK": 0.09, "HSE06": 0.07}, {"member": "cell 8, site 122, Ga 29 (4 O)", "note": "Its form leaves a lasting rearrangement of the film. Its form relaxes to another structure in HSE06.", "LAK": 0.45}, {"member": "cell 8, site 164, Ga 19 (4 O)", "note": "Its form lies over another that a wider search found at its site.", "r²SCAN": 0.8, "LAK": 0.8, "HSE06": 0.89}, {"member": "cell 8, site 164, from a later search, Ga 27 (4 O)", "note": "Its form leaves a lasting rearrangement of the film.", "r²SCAN": 0.62, "LAK": 0.62, "HSE06": 0.66}]}, {"quantity": "the In 3d shift of the most changed metal within 4 Å at charge +2, with the hole, in eV", "methods_and_checks": ["Plane-wave PAW DFT in VASP 6.6.1, with the potentials In_d, Ga_d_GW, Zn, O and H, at 450 eV, in a periodic amorphous cell of about 72 metal atoms, made self-consistent at the one k-point (¼, ¼, ¼). Each run begins with a rough one in PBEsol, which in a charged cell gives a BRMIX warning, as it starts from neutral atoms. Every run is a single point at a structure that r²SCAN relaxed in our DFT code, in a cell that a learned potential had quenched. A defect's structure is a minimum from a search about one site. It needn't be the lowest there, nor its charge the stable one. The cell has one defect for about 100 O, and a uniform background cancels any charge. Its O are matched to the perfect film's by the least movement, which also names any vacant site, and a distance from the defect is from the nearest of that site and its H. r²SCAN and LAK are meta-GGAs, and HSE06 is a screened hybrid. A shift is a core electron's binding energy, as XPS sees it, less its element's mean in the perfect cell. An initial-state shift has no hole, and is that of the depth of r²SCAN's 1s level, for the metals too. A shift with the hole comes from the cost in total energy of taking an electron from one atom's O 1s, In 3d, Ga 2p or Zn 2p shell and out of the cell, while the valence electrons relax, without spin, and the atoms and the other core electrons are held. That cost less the 1s level's depth is set against its mean over eight O, or two atoms of that metal, drawn at random from the perfect cell, and the difference is added to the initial-state shift. A defect's cell is aligned with the perfect one on the levels of the half of the atoms that lie furthest from the defect. The atoms described are any hydroxyl's O, the nearest metal to any H on metal and, where electrons are trapped, the nearby metal or pair of metals whose spheres gain most s electrons in r²SCAN. Beside an H, those must also match the metals that hold the electrons in our DFT code. If that leaves no O or no metal, the most changed one is added, which is that within 4 Å whose 1s level the defect moves most, up or down. In, Ga and Zn count as bonded to O within 2.65, 2.35 and 2.5 Å, and to H within 2.45, 2.2 and 2.25, and H to O within 1.3. An initial-state shift can have the wrong sign beside a defect: in our first 450 or so defects, r²SCAN's hole added 0.4 to 1.0 eV at a hydroxyl, and took 0.3 to 1.0 eV from a metal with trapped electrons, 0.2 ± 0.1 from a hydride's metal and 0.1 ± 0.2 from an O beside a vacancy. Beside a charged defect that was alone, with no free carriers, the shifts would be roughly 0.2 eV higher for each positive charge and lower for each negative one, which can be 100% of them, and that isn't added. The few drawn atoms leave the zero of the shifts with a hole unsure by about 0.04 eV, or 8% of a shift of 0.5 eV. In five defects' cells, a cutoff of 600 eV or four k-points moved r²SCAN's shifts by at most 0.01 eV, or 2% of their mean size. Between gases, such shifts were within about 5% of those of PySCF with all electrons, though each metal had only two or three gases. No larger cell was tried, and no second code has repeated a film. Against hydroxyls' measured O 1s shifts in eight crystalline hydroxides and oxyhydroxides, r²SCAN's were 14% (0.16 eV) off on average, mostly too small, which passes our bar of 25%. LAK's and HSE06's were 12% off. In amorphous InGaZnO₄, ZnGa₂O₄ and ZnAl₂O₄, seven separations of O 1s from a metal's line, less the same in that metal's own oxide, were 92% (0.23 eV) off in r²SCAN, which misses that bar, though the sources themselves scatter by 0.1 to 0.3 eV. The shifts of metal–metal bonds in GaSe and InSe had the right sign and were 33% too small, but are too few for a test. No shift at a vacancy or a hydride was checked."], "members": [{"member": "cell 2, site 124, from a later search, In 9 (4 O)", "LAK": 0.55, "HSE06": 0.62}, {"r²SCAN": 0.05, "LAK": 0.02, "HSE06": 0.08}, {"member": "cell 2, site 80, In 13 (5 O)", "note": "Its form leaves a lasting rearrangement of the film.", "LAK": -0.13}, {"member": "cell 3, site 106, In 4 (5 O)", "r²SCAN": 0.0, "LAK": -0.03, "HSE06": 0.02}, {"member": "cell 4, site 81, In 2 (5 O)", "note": "Its form leaves a lasting rearrangement of the film.", "HSE06": 0.84}, {"member": "cell 6, site 110, In 5 (5 O)", "note": "Its form leaves a lasting rearrangement of the film. Its form lies over another that a wider search found at its site. Its form relaxes to another structure in HSE06.", "r²SCAN": 1.07, "LAK": 1.1}]}, {"quantity": "the Zn 2p shift of a metal with a share of the trapped electrons at charge 0, with the hole, in eV", "methods_and_checks": ["Plane-wave PAW DFT in VASP 6.6.1, with the potentials In_d, Ga_d_GW, Zn, O and H, at 450 eV, in a periodic amorphous cell of about 72 metal atoms, made self-consistent at the one k-point (¼, ¼, ¼). Each run begins with a rough one in PBEsol, which in a charged cell gives a BRMIX warning, as it starts from neutral atoms. Every run is a single point at a structure that r²SCAN relaxed in our DFT code, in a cell that a learned potential had quenched. A defect's structure is a minimum from a search about one site. It needn't be the lowest there, nor its charge the stable one. The cell has one defect for about 100 O, and a uniform background cancels any charge. Its O are matched to the perfect film's by the least movement, which also names any vacant site, and a distance from the defect is from the nearest of that site and its H. r²SCAN and LAK are meta-GGAs, and HSE06 is a screened hybrid. A shift is a core electron's binding energy, as XPS sees it, less its element's mean in the perfect cell. An initial-state shift has no hole, and is that of the depth of r²SCAN's 1s level, for the metals too. A shift with the hole comes from the cost in total energy of taking an electron from one atom's O 1s, In 3d, Ga 2p or Zn 2p shell and out of the cell, while the valence electrons relax, without spin, and the atoms and the other core electrons are held. That cost less the 1s level's depth is set against its mean over eight O, or two atoms of that metal, drawn at random from the perfect cell, and the difference is added to the initial-state shift. A defect's cell is aligned with the perfect one on the levels of the half of the atoms that lie furthest from the defect. The atoms described are any hydroxyl's O, the nearest metal to any H on metal and, where electrons are trapped, the nearby metal or pair of metals whose spheres gain most s electrons in r²SCAN. Beside an H, those must also match the metals that hold the electrons in our DFT code. If that leaves no O or no metal, the most changed one is added, which is that within 4 Å whose 1s level the defect moves most, up or down. In, Ga and Zn count as bonded to O within 2.65, 2.35 and 2.5 Å, and to H within 2.45, 2.2 and 2.25, and H to O within 1.3. An initial-state shift can have the wrong sign beside a defect: in our first 450 or so defects, r²SCAN's hole added 0.4 to 1.0 eV at a hydroxyl, and took 0.3 to 1.0 eV from a metal with trapped electrons, 0.2 ± 0.1 from a hydride's metal and 0.1 ± 0.2 from an O beside a vacancy. Beside a charged defect that was alone, with no free carriers, the shifts would be roughly 0.2 eV higher for each positive charge and lower for each negative one, which can be 100% of them, and that isn't added. The few drawn atoms leave the zero of the shifts with a hole unsure by about 0.04 eV, or 8% of a shift of 0.5 eV. In five defects' cells, a cutoff of 600 eV or four k-points moved r²SCAN's shifts by at most 0.01 eV, or 2% of their mean size. Between gases, such shifts were within about 5% of those of PySCF with all electrons, though each metal had only two or three gases. No larger cell was tried, and no second code has repeated a film. Against hydroxyls' measured O 1s shifts in eight crystalline hydroxides and oxyhydroxides, r²SCAN's were 14% (0.16 eV) off on average, mostly too small, which passes our bar of 25%. LAK's and HSE06's were 12% off. In amorphous InGaZnO₄, ZnGa₂O₄ and ZnAl₂O₄, seven separations of O 1s from a metal's line, less the same in that metal's own oxide, were 92% (0.23 eV) off in r²SCAN, which misses that bar, though the sources themselves scatter by 0.1 to 0.3 eV. The shifts of metal–metal bonds in GaSe and InSe had the right sign and were 33% too small, but are too few for a test. No shift at a vacancy or a hydride was checked."], "members": [{"member": "cell 4, site 90, Zn 67 (3 O)", "LAK": -0.2}, {"r²SCAN": -0.46}, {"member": "cell 7, site 89, Zn 54 (3 O)", "r²SCAN": 0.28, "LAK": 0.22}, {"r²SCAN": -0.12, "LAK": -0.16}, {"member": "cell 8, site 164, Zn 64 (3 O)", "note": "Its form leaves a lasting rearrangement of the film.", "r²SCAN": 0.36, "LAK": 0.36, "HSE06": 0.35}]}]}